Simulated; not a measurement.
{"formula": "AlP", "space_group": "P6_3mc", "property": "spontaneous polarisation and its reversal", "method": {"name": "r²SCAN, with a search for a non-polar structure from which the Berry phase could be followed, at 0 K", "program": "The DFT code, with our own scripts for that search", "known_error": "In our tests on eight crystals a second program repeated the reference's energy within about 4 meV per atom, but those references all had sound paths to their crystals, and lay less than 200 meV per atom above them."}, "notes": ["The reference was relaxed with its symmetry held, and is given with its own axes, origin and order of sites.", "The search went on to far references, which take a large shear, or a shift of over 1.2 Å for some atom or 0.56 Å as a root mean square.", "The remaining notes are on the crystal's structure and ground state.", "The gap in r²SCAN is typically 20 to 30% too narrow, by our tests."], "caution": "Some of these results are doubtful; see the notes after them.", "values": {"spontaneous_polarisation_μC_per_cm2": null, "switching_barrier_upper_bound_meV_per_atom": null, "polar_well_depth_upper_bound_meV_per_atom": null, "ideal_switching_field_upper_bound_MV_per_cm": null, "reference_energy_above_the_crystal_meV_per_atom": 314, "reference_structure": {"space_group": "P6_3/mmc", "cell": {"a": 4.05, "c": 5.53}, "sites": [["Al", "2c", "1/3", "2/3", 0.25], ["P", "2d", "1/3", "2/3", 0.75]]}}, "structure": {"cell": {"a": 3.868, "c": 6.35}, "sites": [["Al", "2b", "1/3", "2/3", 0], ["P", "2b", "1/3", "2/3", 0.3748]], "relaxed_in": "r²SCAN", "starting_structure": "a calculated one from the Alexandria database"}, "ground_state": {"method": "r²SCAN", "program": "dft", "energy_above_hull_meV_per_atom": 5, "magnetic_order": "none"}, "notes_on_the_results": {"notes": ["No polarisation or barrier is given. The reference is a non-polar structure halfway to the reversed crystal, but it has no gap, or one under 0.15 eV, in r²SCAN (whose gaps are usually too narrow). Each atom is taken straight to a nearby place of its kind in the reversed copy, so routes on which a group turns far, and most on which layers slide, aren't tried.", "The reference lies so high that it says little of how firmly the crystal is polar, and no depth is given for the polar well.", "A far one, in space group Fm-3m, lies 364 meV per atom above the crystal. It gives no polarisation, since it has no gap, or one under 0.15 eV, in r²SCAN (whose gaps are usually too narrow).", "The remaining notes are on the crystal's structure and ground state.", "The crystal lies 5 meV per atom above another structure of this formula, a measured one (COD 9008831) in space group F-43m."]}, "run_times": {"this_property": ["r²SCAN relaxation, 4 runs (4 atoms): from 10 s (144 k-points, 8 steps) to 19 s (576 k-points, 5 steps) on 4 vCPUs (AMD EPYC), summing to 58 s.", "r²SCAN relaxation, 2 runs (4 atoms, 4 steps): 10 s (3,468 k-points) and 11 s (3,042 k-points) on 16 vCPUs (AMD EPYC).", "Together these used 9.5 vCPU-minutes."]}}